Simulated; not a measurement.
{"formula": "Ra3In2O5F2", "space_group": "I4/mmm", "property": "spin–orbit splittings at the band edges", "method": {"name": "r²SCAN with spin–orbit coupling", "program": "dft", "known_error": "In our tests on 11 semiconductors with no atom heavier than tellurium, r²SCAN's split-off energies were typically 5% under the measured ones (in Carrier and Wei, arXiv:cond-mat/0403409), while its gaps are usually too narrow, and its spin splittings have had only one test against measurement (Sakano et al., arXiv:1205.3005)."}, "notes": ["The bands, and so the gap, were made self-consistent with spin–orbit coupling, with no atom moved.", "The crystal has an inversion, which with time reversal keeps every level twofold, so no band's spins are split.", "Coordinates of k are in the reciprocal axes of the conventional cell.", "The remaining notes are on the crystal's structure and ground state.", "Nearly all the compounds of Ra from which the hull is built are copies of like elements' compounds, so a missing competing phase is likelier than usual.", "The gap of an oxide of Zn, Cd, In or tetravalent Sn in r²SCAN is often half the real one."], "structure": {"cell": {"a": 4.236, "c": 23.397}, "sites": [["Ra", "2a", 0, 0, 0], ["Ra", "4e", 0, 0, 0.1764], ["In", "4e", 0, 0, 0.4104], ["O", "2b", 0, 0, 0.5], ["O", "8g", 0, 0.5, 0.1018], ["F", "4e", 0, 0, 0.2992]], "relaxed_in": "r²SCAN", "starting_structure": "a guess, made by putting other elements into another crystal's structure, with its cell estimated from like compounds, by learned potentials and a fit to DFT's volumes"}, "values": {"r²SCAN_gap_without_the_coupling_eV": 2.09, "r²SCAN_gap_with_the_coupling_eV": 2.1, "valence_top_at": "zone-boundary point k = (0.5, 0.5, 0)", "conduction_bottom_at": "Γ", "valence_spin_splitting_meV": 0, "valence_spin_splitting_coefficient_α_eV_Å": 0, "conduction_spin_splitting_meV": 0, "conduction_spin_splitting_coefficient_α_eV_Å": 0}, "ground_state": {"method": "r²SCAN", "program": "dft", "energy_above_hull_meV_per_atom": 0, "magnetic_order": "none"}, "notes_on_the_results": {"notes": ["Without the coupling, neither edge is a threefold level that lies clear of the other bands, so no split-off energy is given."]}, "run_times": {"this_property": ["r²SCAN+SOC single point with band energies (12 atoms, 49 k-points, with a search for the band edges over many further k-points): 1.9 min on 16 vCPUs (Intel Xeon)."]}}